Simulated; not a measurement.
{"formula": "PtAg2Zn3", "space_group": "Cmmm", "property": "electric field gradients and quadrupole couplings", "method": {"name": "r²SCAN", "program": "dft", "known_error": "These runs use's own PAW data, which differ from the ground state's."}, "notes": ["The gradients are for atoms at rest. Vzz is the tensor's principal value of largest size. A coupling is the size of eQVzz/h, for the isotope's tabulated quadrupole moment Q (Stone, IAEA, INDC(NDS)-0833, 2021). A site's number counts its element's sites in the structure's order.", "Spin–orbit coupling is left out, which can move the gradients at and beside Pt. In our tests it moved some heavy elements' by next to nothing, and Bi's in Bi₂Se₃ by over half.", "We haven't compared a gradient at Pt with measurement, so the known error doesn't cover it."], "caution": "Some of these results are doubtful; see the notes after them.", "values": {"sites": {"Pt": {"Vzz_1e21_V_per_m2": -2.42, "asymmetry": 0.66, "Vzz_axis": "along c"}, "Ag1": {"Vzz_1e21_V_per_m2": 5.51, "asymmetry": 0.18}, "Ag2": {"Vzz_1e21_V_per_m2": -2.38, "asymmetry": 0.89}, "Ag3": {"Vzz_1e21_V_per_m2": -2.93, "asymmetry": 0.39}, "Zn1": {"Vzz_1e21_V_per_m2": 3.48, "asymmetry": 0.61, "isotope": "67Zn", "quadrupole_coupling_size_MHz": 10.3, "highest_NQR_line_MHz": 2.9}, "Zn2": {"Vzz_1e21_V_per_m2": -2.03, "asymmetry": 0.44, "isotope": "67Zn", "quadrupole_coupling_size_MHz": 5.99, "highest_NQR_line_MHz": 1.74}}}, "structure": {"cell": {"a": 4.393, "b": 13.332, "c": 6.198}, "sites": [["Pt", "4i", 0, 0.3444, 0], ["Ag", "2a", 0, 0, 0], ["Ag", "2d", 0, 0, 0.5], ["Ag", "4j", 0, 0.3354, 0.5], ["Zn", "4l", 0, 0.5, 0.2492], ["Zn", "8n", 0, 0.1753, 0.2316]], "relaxed_in": "r²SCAN", "starting_structure": "a calculated one from the Alexandria database"}, "ground_state": {"method": "r²SCAN", "program": "dft", "energy_above_hull_meV_per_atom": 63, "magnetic_order": "none"}, "notes_on_the_results": {"notes": ["At Pt, a coarser mesh of k-points changes the gradient by 6%.", "By Löwdin's projections in the DFT code, Pt's d orbitals hold 9.40 electrons, and dxy + dx²−y² − (dxz + dyz)/2 − dz² is 0.00, with z along the axis of Vzz. These counts move charge from anions to cations, so they compare only between sites with like neighbours, and to about 0.03 electron. A positive imbalance makes Vzz more positive, but uneven p orbitals, which aren't counted, often outweigh it.", "The gradient at Pt is what is left of large parts that cancel.", "At Ag1, Ag2, Ag3, Zn1 and Zn2, a coarser mesh of k-points may change the gradient by up to a quarter, or by 0.04 × 10²¹ V/m² where it is small.", "Where the asymmetry is near 1, Vzz's sign and axis say little.", "The remaining notes are on the crystal's structure and ground state.", "The crystal's relaxation moved far from the starting structure."]}, "run_times": {"this_property": ["r²SCAN single point with electric field gradients (12 atoms, 1,050 k-points): 84 s on 4 vCPUs (Intel Xeon).", "r²SCAN single point with electric field gradients on a coarser k-mesh as a check (12 atoms, 480 k-points): 70 s on 4 vCPUs (Intel Xeon).", "r²SCAN single point (12 atoms, 480 k-points): 1.8 min on 4 vCPUs (Intel Xeon).", "Together these used 17 vCPU-minutes."]}}